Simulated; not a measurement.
{"formula": "MgCr2O4", "space_group": "Cmcm", "property": "relaxed structure and ground state", "method": {"name": "LAK", "program": "VASP 6.6.1", "in_general": "The crystal is relaxed with density functional theory in VASP, a plane-wave PAW code, using LAK, a meta-GGA functional, with spin. DFT starts from a learned potential's guess (PET-MAD or PET-OMat) where that lies near the starting structure, and from the starting structure too where the guess goes far. A few collinear magnetic orders are tried wherever a moment survives, and the relaxation keeps the starting symmetry unless such an order lowers it. All this is at 0 K, for perfectly ordered crystals, without zero-point energy, spin–orbit coupling, a Hubbard U or long-range dispersion forces. VASP gives the energies, forces and stresses, and our own optimiser moves the atoms and the cell, with the stress corrected for the finite cutoff."}, "structure": {"cell": {"a": 2.856, "b": 9.597, "c": 9.758}, "sites": [["Mg", "4c", 0, 0.1125, 0.25], ["Cr", "8f", 0, 0.3674, 0.0723], ["O", "4a", 0, 0, 0], ["O", "4c", 0, 0.4634, 0.25], ["O", "8f", 0, 0.2717, 0.6144]], "relaxed_in": "LAK", "starting_structure": "a calculated one from the Materials Project", "before_relaxation": {"space_group": "Cmcm", "cell": {"a": 2.926, "b": 9.672, "c": 9.829}, "sites": [["Mg", "4c", 0, 0.1092, 0.25], ["Cr", "8f", 0, 0.3668, 0.0717], ["O", "4a", 0, 0, 0], ["O", "4c", 0, 0.4633, 0.25], ["O", "8f", 0, 0.2703, 0.6136]]}}, "values": {"volume_Å3_per_atom": 9.55, "density_g_per_cm3": 4.78, "formation_energy_eV_per_atom": -2.601, "band_gap_eV": 2.88, "least_direct_gap_eV": 2.96, "magnetic_order": "antiferromagnetic", "net_spin_moment_μB_per_formula_unit": 0.0, "largest_atomic_spin_moment_μB": 2.4}, "notes_on_the_results": {"notes": ["Relaxed MgCr₂O₄: space group Cmcm, 14 atoms in the primitive cell, 9.55 Å³ per atom, 4.78 g/cm³", "Neighbours: Mg has 8 O (2 at 2.02, 4 at 2.24 and 2 at 2.67 Å). Cr has 6 O (1 at 1.96, 2 at 2.00 and 3 at 2.04 Å) [CrO₆ octahedron, angles 83 to 98°]. O1 has 4 Cr at 2.04 Å and 2 Mg at 2.67 Å. O2 has 2 Cr at 1.96 Å and 2 Mg at 2.02 Å. O3 has 3 Cr (2 at 2.00 and 1 at 2.04 Å) and 2 Mg at 2.24 Å. The shortest Mg–Mg distance is 2.86 Å, Cr–Cr 2.86 Å and Mg–Cr 3.00 Å.", "Formation energy: −2.601 eV per atom, from hcp Mg (space group P6_3/mmc), antiferromagnetic bcc Cr (space group Im-3m) and O₂ molecules.", "Magnetism: antiferromagnetic, with no net moment. Spins are opposed in all of the Cr–Cr pairs at 2.86 Å and in none at 2.91 Å. The pairs that O bridges at over 140° are Cr–O–Cr at 4.08 Å (180°), all opposed. The moments within atomic spheres, whose radii are about 0.4 of each atom's shortest bond and so grow with it, are Cr ±2.40, O2 ±0.04 μB.", "This is the lowest state found from 14 collinear starts. On the structure relaxed from parallel spins, rougher runs with fewer k-points give the states these energies in meV per Cr, by the share of Cr–Cr pairs that are opposed: this order (all at 2.89 Å, none at 2.91 Å, half at 3.01 Å, none at 3.47 Å and all at 4.10 Å), −48; all at 2.89 Å, all at 2.91 Å, half at 3.01 Å, none at 3.47 Å and none at 4.10 Å, −47; all at 2.89 Å, none at 2.91 Å, half at 3.01 Å, all at 3.47 Å and all at 4.10 Å, −46; all at 2.89 Å, all at 2.91 Å, half at 3.01 Å, all at 3.47 Å and none at 4.10 Å, −44; parallel, 0. With each relaxed and with the full k-points, this state lies 55 meV per Cr below parallel spins. In the rougher runs, another order has nearly this one's energy, and a gap in LAK that is about 0.4 eV narrower. The list leaves out further states, from −27 up.", "Band gap (LAK): 2.88 eV, indirect. The least direct gap is 2.96 eV. That is in the zone of the magnetic cell, which is twice as large as the crystal's primitive cell and folds its bands."]}, "run_times": {"this_calculation": ["VASP, LAK single point, 17 runs (light settings): from 2.6 min (14 atoms, 40 k-points) to 17 min (28 atoms, 24 k-points, spin-polarised) on 4 vCPUs, summing to 2.4 h.", "VASP, LAK single point, 3 runs (spin-polarised): from 6.5 min (14 atoms, 180 k-points) to 21 min (28 atoms, 90 k-points) on 16 vCPUs (AMD EPYC), summing to 40 min.", "The learned potential PET-OMat, finite-difference Hessian to precondition DFT's relaxation, 3 runs: from 13 s (14 atoms) to 17 s (28 atoms) on 4 vCPUs (AMD EPYC), summing to 44 s.", "VASP, LAK relaxation, 3 runs (spin-polarised): from 5.6 min (14 atoms, 48 k-points, 3 steps) to 23 min (28 atoms, 18 k-points, 4 steps) on 16 vCPUs (AMD EPYC), summing to 47 min.", "VASP, LAK single point with band energies (28 atoms, 90 k-points, bands at 195 k-points, spin-polarised): 72 min on 32 vCPUs (AMD EPYC).", "Together these used 71 vCPU-hours."]}}